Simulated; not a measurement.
{"formula": "Ti3CuC", "space_group": "Pm-3m", "property": "orbital make-up of the electronic states", "method": {"name": "r²SCAN, with Löwdin's projections of the states", "program": "our DFT code", "known_error": "In our tests on 61 crystals, our DFT code and VASP agreed within 0.05 eV on a centre and 1 point on a share nine times in ten, but another choice of orbitals often changes a share by 10 to 60% of itself, and typically moves a centre by 0.1 eV, or by 0.3 for an early metal's d and 0.7 for a metal's p."}, "notes": ["Our DFT code projects the states on free atoms' orbitals, made orthogonal by Löwdin's method, and our own script averages over energy, so counts and shares are approximate.", "A shell's centre is the mean energy of the middle 80% of its filled states, over all its element's atoms, and its marks are the means around their 10% and 90% points. Its count includes its share of the bonds, so a formally empty shell has one too.", "Energies are from the Fermi level, and states are counted down to −12 eV, or −17 for Ti 3d and C 2p. A shell may have gaps between its marks, so its centre is a mean and needn't be a level. Weight in a distant band can pull a mark far out, and the centre too.", "Densities of states are of both spins, and are converged to about 5%, except beside narrow peaks and in dips. Those at the Fermi level are averaged over about 0.1 eV, so beside a steep edge they take in its tail.", "The rest of the states lies in shells that aren't named, such as most elements' outer s, or in no orbital, as between the atoms. Most metals' empty p shells aren't projected on, so their neighbours' counts and shares take in part of that weight."], "structure": {"cell": {"a": 4.122}, "sites": [["Ti", "3c", 0, 0.5, 0.5], ["Cu", "1a", 0, 0, 0], ["C", "1b", 0.5, 0.5, 0.5]], "relaxed_in": "r²SCAN", "starting_structure": "a calculated one from the Alexandria database"}, "values": {"filled_shells": {"Ti 3d": {"electrons_per_atom": 2.8, "centre_eV": -1.88, "lower_mark_eV": -5.2, "upper_mark_eV": -0.4}, "Cu 3d": {"electrons_per_atom": 9.6, "centre_eV": -2.83, "lower_mark_eV": -3.2, "upper_mark_eV": -2.3}, "C 2p": {"electrons_per_atom": 3.5, "centre_eV": -3.66, "lower_mark_eV": -5.2, "upper_mark_eV": -2.0}}, "states_at_the_fermi_level_per_eV_per_atom": 0.44, "mean_states_per_eV_per_atom_in_ranges_from_the_fermi_level": {"−1.5 to 0 eV": 0.84, "−0.3 to 0 eV": 0.44, "0 to 0.3 eV": 0.5, "0 to 1.5 eV": 0.89}, "shares_at_the_fermi_level_percent": {"Ti 3d": 84, "Cu 3d": 9, "C 2p": 2, "the rest": 4}, "states_at_the_fermi_level_per_eV_per_atom_of_its_element": {"Ti 3d": 0.62, "Cu 3d": 0.2, "C 2p": 0.046}}, "ground_state": {"method": "r²SCAN", "program": "our DFT code", "energy_above_hull_meV_per_atom": 86, "magnetic_order": "none"}, "notes_on_the_results": {"notes": ["Within 1.5 eV of the Fermi level the density of states, per eV and atom and averaged over about 0.1 eV, is highest (2.15) at −0.70 eV. It stays above half of that from −0.88 to −0.53 eV. Within 1.5 eV of the Fermi level it is lowest (0.37) at +0.90 eV."]}, "run_times": {"this_property": ["Our DFT code, r²SCAN single point with density of states (5 atoms, 9×9×9 k-mesh, 16×16×16 k-mesh for the density of states): 15 s on 4 vCPUs (Intel Xeon)."]}}